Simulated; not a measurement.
{"series": "adsorption of a growth species, as the crystal changes (reaction: GaH(g) → GaH*; face: (0001)-2×2 with N adatoms; cover: H)", "what_changes": "the crystal", "about": "These values are gathered from the members' own records, and the series may have further members that aren't given here. A pair of members is compared in the methods that have both. The methods disagree on it if two put it in opposite orders, each by more than any stated margin, and it's otherwise too close to tell if one is within that margin. Signs are counted likewise. A percentage is null where the mean size is within the margin. Agreement between methods doesn't show that they're right.", "quantities": [{"quantity": "the adsorption energy, in eV", "methods_and_checks": ["Plane-wave PAW DFT on slabs in the DFT code, with no zero-point terms. A learned potential proposed the structures, r²SCAN+rVV10 converged them, and any other method is a single point on those. This sort of step hasn't been checked against measurements. Where 17 of our saddles' energies from the gas were set against experiments, mostly for small molecules on silicon and metals, r²SCAN+rVV10 was off by 0.38 eV on average (70% of their mean size), and too low in 16. On the same structures the error was 0.30 eV (55%) in rev-vdW-DF2, 0.28 eV (51%) in RPBE. RPBE has no dispersion term, so can put a state that dispersion binds, as it does a large adsorbed molecule, far too high. The methods' agreement is therefore also counted without it."], "members": [{"member": "AlN", "note": "Its own record lists a doubt. It opens a bond of the surface's as it binds.", "r²SCAN+rVV10": -2.05, "HSE06-D3(BJ)": -2.13, "rev-vdW-DF2": -1.67, "RPBE": -1.26, "ωB97M-V": -1.86}, {"member": "GaN", "note": "Its own record lists a doubt. It opens a bond of the surface's as it binds.", "r²SCAN+rVV10": -2.6, "HSE06-D3(BJ)": -2.62, "rev-vdW-DF2": -2.14, "RPBE": -1.69, "ωB97M-V": -2.42}, {"member": "InN", "note": "Its own record lists a doubt. It opens a bond of the surface's as it binds.", "r²SCAN+rVV10": -2.7, "HSE06-D3(BJ)": -2.75, "rev-vdW-DF2": -2.24, "RPBE": -1.84}], "agreement": {"margin": 0.03, "all methods but RPBE": {"on_each_member's_sign": {"agree": 3, "disagree": 0}, "on_each_pair's_order": {"agree": 3, "disagree": 0}}, "all methods": {"on_each_member's_sign": {"agree": 3, "disagree": 0}, "on_each_pair's_order": {"agree": 3, "disagree": 0}}, "HSE06-D3(BJ) against r²SCAN+rVV10": {"on_each_member's_sign": {"agree": 3, "disagree": 0}, "on_each_pair's_order": {"agree": 3, "disagree": 0}, "mean_difference": -0.05, "mean_absolute_difference_as_percent_of_the_mean_size": 2.0, "mean_absolute_difference_in_changes_between_members_as_percent_of_their_mean_size": 9.2}, "rev-vdW-DF2 against r²SCAN+rVV10": {"on_each_member's_sign": {"agree": 3, "disagree": 0}, "on_each_pair's_order": {"agree": 3, "disagree": 0}, "mean_difference": 0.433, "mean_absolute_difference_as_percent_of_the_mean_size": 17.7, "mean_absolute_difference_in_changes_between_members_as_percent_of_their_mean_size": 12.3}, "ωB97M-V against r²SCAN+rVV10": {"on_each_member's_sign": {"agree": 2, "disagree": 0}, "on_each_pair's_order": {"agree": 1, "disagree": 0}, "mean_difference": 0.185, "mean_absolute_difference_as_percent_of_the_mean_size": 8.0, "mean_absolute_difference_in_changes_between_members_as_percent_of_their_mean_size": 1.8}, "RPBE against r²SCAN+rVV10": {"on_each_member's_sign": {"agree": 3, "disagree": 0}, "on_each_pair's_order": {"agree": 3, "disagree": 0}, "mean_difference": 0.853, "mean_absolute_difference_as_percent_of_the_mean_size": 34.8, "mean_absolute_difference_in_changes_between_members_as_percent_of_their_mean_size": 18.5}}}]}